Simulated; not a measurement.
{"formula": "W6Co6C", "space_group": "Fd-3m", "property": "phonon spectrum", "method": {"name": "harmonic phonons by finite displacements in r²SCAN", "program": "The DFT code for the forces and phonopy 4.13 for the interpolation, with our own scripts for the force constants and sums", "known_error": "In our tests on crystals that r²SCAN makes magnetic metals, the highest optical frequency at Γ, without any longitudinal shift, was typically 4% from the measured one and at worst 19% (12 crystals), but it gave a stable ferromagnet (hcp Co) a large imaginary mode in two programs."}, "notes": ["The force constants are from frozen waves at 3 distinct wavevectors, on a superlattice that is at least 15 Å across.", "The electrons are smeared by 0.15 eV, which weakens any anomaly that comes from the Fermi surface.", "The sums over the modes are given whether or not the crystal survives to each temperature, and leave out anharmonicity, thermal expansion, the electrons' part and the spins' part.", "The k-points can move a metal's low modes far: in our tests a denser mesh raised one by half in one metal, and made a large imaginary one real in another.", "An instability that the Fermi surface causes between the calculated wavevectors could be missed, as could a weak one to a uniform strain.", "The Debye temperature is that of a Debye spectrum with the same mean frequency, and can lie far from the usual one, which rests on the sound waves.", "The dispersion's lines are in the reciprocal axes of the conventional cell, and run from Γ up to the wave that doubles the primitive cell. A point with * is interpolated, which is least sure for the lowest branches, and can make a real mode imaginary.", "The values leave out spin–orbit coupling.", "The remaining notes are on the crystal's structure and ground state.", "r²SCAN puts the magnetic metals Cr, Fe and Co too low in energy beside many of their compounds, so one that has been made can seem unstable, most of all where that element is among its competing phases.", "r²SCAN can give a metal moments that are too large, or that the real one lacks, and can choose the wrong order."], "structure": {"origin_choice": 2, "cell": {"a": 10.887}, "sites": [["W", "48f", 0.4278, 0.125, 0.125], ["Co", "16c", 0, 0, 0], ["Co", "32e", 0.2051, 0.2051, 0.2051], ["C", "8b", 0.375, 0.375, 0.375]], "relaxed_in": "r²SCAN", "starting_structure": "a calculated one from the Open Quantum Materials Database"}, "values": {"has_imaginary_modes": false, "highest_frequency_cm-1": 636, "optical_frequencies_at_gamma_cm-1": [94, 94, 94, 109, 109, 109, 110, 110, 113, 113, 113, 125, 125, 126, 126, 126, 127, 127, 127, 132, 132, 132, 135, 135, 138, 138, 138, 149, 149, 149, 150, 150, 150, 150, 150, 150, 164, 164, 164, 175, 179, 196, 196, 196, 202, 202, 202, 218, 218, 218, 229, 229, 229, 267, 267, 269, 269, 269, 271, 281, 281, 281, 293, 293, 309, 336, 361, 361, 361, 632, 632, 632, 636, 636, 636], "frequencies_at_zone_boundary_cm-1": {"L": [64, 64, 77, 77, 96, 102, 106, 109, 109, 113, 113, 114, 117, 117, 118, 118, 124, 124, 128, 128, 128, 130, 130, 132, 132, 134, 134, 140, 140, 140, 146, 147, 147, 147, 151, 154, 157, 158, 158, 166, 166, 166, 166, 181, 182, 184, 184, 199, 199, 212, 212, 217, 221, 222, 240, 240, 242, 262, 262, 275, 279, 279, 282, 282, 294, 294, 298, 306, 345, 360, 361, 361, 631, 635, 635, 635, 636, 636], "X": [74, 74, 79, 79, 96, 96, 102, 102, 104, 104, 114, 114, 118, 118, 125, 125, 126, 126, 128, 128, 132, 132, 134, 134, 136, 136, 138, 138, 138, 138, 146, 146, 147, 147, 148, 148, 162, 162, 164, 164, 167, 167, 172, 172, 180, 180, 190, 190, 199, 199, 218, 218, 222, 222, 240, 240, 248, 248, 272, 272, 280, 280, 285, 285, 290, 290, 303, 303, 351, 351, 363, 363, 633, 633, 634, 634, 636, 636]}, "dispersion_cm-1": {"(ζ, 0, 0)": {"ζ = 0": [0, 0, 0, 94, 94, 94, 109, 109, 109, 110, 110, 113, 113, 113, 125, 125, 126, 126, 126, 127, 127, 127, 132, 132, 132, 135, 135, 138, 138, 138, 149, 149, 149, 150, 150, 150, 150, 150, 150, 164, 164, 164, 175, 179, 196, 196, 196, 202, 202, 202, 218, 218, 218, 229, 229, 229, 267, 267, 269, 269, 269, 271, 281, 281, 281, 293, 293, 309, 336, 361, 361, 361, 632, 632, 632, 636, 636, 636], "ζ = 1/2*": [41, 41, 76, 93, 95, 95, 104, 104, 104, 111, 116, 116, 117, 118, 119, 122, 122, 125, 128, 128, 129, 132, 132, 134, 135, 137, 137, 137, 138, 138, 140, 143, 146, 147, 147, 150, 152, 160, 160, 162, 167, 167, 170, 176, 192, 193, 193, 198, 203, 203, 213, 213, 217, 226, 241, 241, 248, 255, 271, 271, 274, 280, 281, 281, 291, 293, 295, 307, 342, 358, 362, 362, 633, 633, 633, 635, 636, 636], "ζ = 1": [74, 74, 79, 79, 96, 96, 102, 102, 104, 104, 114, 114, 118, 118, 125, 125, 126, 126, 128, 128, 132, 132, 134, 134, 136, 136, 138, 138, 138, 138, 146, 146, 147, 147, 148, 148, 162, 162, 164, 164, 167, 167, 172, 172, 180, 180, 190, 190, 199, 199, 218, 218, 222, 222, 240, 240, 248, 248, 272, 272, 280, 280, 285, 285, 290, 290, 303, 303, 351, 351, 363, 363, 633, 633, 634, 634, 636, 636]}, "(ζ, ζ, 0)": {"ζ = 0": [0, 0, 0, 94, 94, 94, 109, 109, 109, 110, 110, 113, 113, 113, 125, 125, 126, 126, 126, 127, 127, 127, 132, 132, 132, 135, 135, 138, 138, 138, 149, 149, 149, 150, 150, 150, 150, 150, 150, 164, 164, 164, 175, 179, 196, 196, 196, 202, 202, 202, 218, 218, 218, 229, 229, 229, 267, 267, 269, 269, 269, 271, 281, 281, 281, 293, 293, 309, 336, 361, 361, 361, 632, 632, 632, 636, 636, 636], "ζ = 1/2*": [57, 58, 87, 90, 91, 92, 103, 104, 107, 112, 113, 117, 118, 118, 119, 123, 124, 125, 125, 127, 130, 130, 132, 133, 133, 134, 138, 139, 139, 140, 142, 146, 146, 147, 149, 151, 157, 158, 160, 166, 166, 167, 174, 177, 183, 186, 190, 197, 198, 209, 212, 213, 221, 224, 237, 237, 254, 256, 268, 269, 280, 280, 282, 283, 293, 294, 298, 306, 345, 358, 361, 363, 632, 633, 635, 636, 636, 636], "ζ = 1": [74, 74, 79, 79, 96, 96, 102, 102, 104, 104, 114, 114, 118, 118, 125, 125, 126, 126, 128, 128, 132, 132, 134, 134, 136, 136, 138, 138, 138, 138, 146, 146, 147, 147, 148, 148, 162, 162, 164, 164, 167, 167, 172, 172, 180, 180, 190, 190, 199, 199, 218, 218, 222, 222, 240, 240, 248, 248, 272, 272, 280, 280, 285, 285, 290, 290, 303, 303, 351, 351, 363, 363, 633, 633, 634, 634, 636, 636]}, "(ζ, ζ, ζ)": {"ζ = 0": [0, 0, 0, 94, 94, 94, 109, 109, 109, 110, 110, 113, 113, 113, 125, 125, 126, 126, 126, 127, 127, 127, 132, 132, 132, 135, 135, 138, 138, 138, 149, 149, 149, 150, 150, 150, 150, 150, 150, 164, 164, 164, 175, 179, 196, 196, 196, 202, 202, 202, 218, 218, 218, 229, 229, 229, 267, 267, 269, 269, 269, 271, 281, 281, 281, 293, 293, 309, 336, 361, 361, 361, 632, 632, 632, 636, 636, 636], "ζ = 1/4*": [37, 37, 67, 91, 91, 95, 104, 104, 110, 113, 114, 114, 118, 118, 119, 119, 125, 125, 125, 129, 130, 130, 132, 132, 132, 135, 135, 135, 139, 139, 145, 145, 145, 149, 149, 149, 151, 160, 160, 161, 166, 166, 170, 179, 191, 193, 193, 201, 201, 207, 212, 212, 219, 227, 237, 237, 253, 263, 263, 272, 276, 276, 281, 281, 293, 294, 294, 307, 341, 360, 361, 361, 631, 634, 634, 636, 636, 636], "ζ = 1/2": [64, 64, 77, 77, 96, 102, 106, 109, 109, 113, 113, 114, 117, 117, 118, 118, 124, 124, 128, 128, 128, 130, 130, 132, 132, 134, 134, 140, 140, 140, 146, 147, 147, 147, 151, 154, 157, 158, 158, 166, 166, 166, 166, 181, 182, 184, 184, 199, 199, 212, 212, 217, 221, 222, 240, 240, 242, 262, 262, 275, 279, 279, 282, 282, 294, 294, 298, 306, 345, 360, 361, 361, 631, 635, 635, 635, 636, 636]}}, "density_of_states": {"bin_width_cm-1": 40, "percent_of_modes": [0, 3, 15, 31, 14, 9, 8, 8, 2, 3, 0, 0, 0, 0, 0, 8]}, "mean_frequency_cm-1": 215, "mean_frequency_by_element_cm-1": {"W": 133, "Co": 228, "C": 623}, "debye_temperature_of_the_mean_frequency_K": 412, "widest_gap_cm-1": 267, "branch_groups": [{"branches": 68, "range_cm-1": [0, 309], "kinetic_energy_percent": {"W": 53, "Co": 47}}, {"branches": 4, "range_cm-1": [336, 364], "kinetic_energy_percent": {"Co": 100}}, {"branches": 6, "range_cm-1": [631, 636], "kinetic_energy_percent": {"C": 98}}], "zero_point_energy_meV_per_atom": 40.0, "vibrational_free_energy_meV_per_atom": {"50 K": 40, "100 K": 37, "200 K": 21, "298 K": -5, "600 K": -125, "1000 K": -344}, "vibrational_entropy_J_per_K_mol_atoms": {"50 K": 2.2, "100 K": 8.9, "200 K": 20.9, "298 K": 29.5, "600 K": 45.9, "1000 K": 58.4}, "isochoric_heat_capacity_J_per_K_mol_atoms": {"50 K": 5.7, "100 K": 13.9, "200 K": 20.2, "298 K": 22.4, "600 K": 24.2, "1000 K": 24.7}, "isochoric_specific_heat_at_298_K_J_per_g_K": 0.198, "mean_on_site_force_constant_N_per_m": {"W": 216, "Co": 200, "C": 279}, "rms_displacement_along_one_axis_at_298_K_Å": {"W": 0.056, "Co": 0.063, "C": 0.062}, "rms_displacement_along_one_axis_at_0_K_Å": {"W": 0.028, "Co": 0.038, "C": 0.049}}, "measured": ["Measured: Debye temperature 402 K (calorimetric, T^3 term of low-temperature specific heat)."], "ground_state": {"method": "r²SCAN", "program": "dft", "energy_above_hull_meV_per_atom": 40, "magnetic_order": "ferromagnetic"}, "notes_on_the_results": {"notes": ["The zone's boundary is listed only where a wave doubles the cell. The softest mode there has 90% of its kinetic energy on W, and moves the atoms mostly across the wavevector.", "The forces are those of its calculated ferromagnetic order at 0 K."]}, "run_times": {"this_property": ["r²SCAN single point (26 atoms, 128 k-points, spin-polarised): 58 s on 4 vCPUs (Intel Xeon).", "r²SCAN single point, 23 runs (spin-polarised): from 74 s (26 atoms, 128 k-points) to 8.6 min (52 atoms, 64 k-points) on 16 vCPUs, summing to 96 min.", "phonopy, phonon spectrum and thermal properties from given force constants (26 atoms): 3 s on 4 vCPUs (AMD EPYC).", "phonopy, phonon density of states from given force constants (26 atoms): 3 s on 4 vCPUs (AMD EPYC).", "phonopy, phonon dispersion from given force constants (26 atoms): 2 s on 4 vCPUs (AMD EPYC).", "Together these used 26 vCPU-hours."]}}